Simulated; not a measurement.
{"material": "Tl(0001) on CoSi(001) (FeSi structure)", "family": "metal films on silicides and a germanide", "design": {"metal": "Tl(0001)", "substrate": "CoSi(001)"}, "interface": "Tl(0001) on CoSi(001) (FeSi structure)", "metal_structure": "hcp", "model": "A clean film on a clean face, at 0 K. It is strained to a common cell with at least six of its atoms to a layer, and never to a smaller one or a multiple of that, even where the two lattices match, so it usually meets the face at many different sites. The work of adhesion is the work to part them, or twice the metal's surface energy if that is less. The contact angle follows from it by the Young–Dupré equation.", "method": "r²SCAN+rVV10 with PAW at 450 eV, in the DFT code. The learned potential PET-MAD searched for the face's reconstruction and the film's placing, and DFT relaxed the lowest that it found, with the ceramic's lower half held and the film's outer layers rigid. There is no dipole correction. Each material's crystal and surface energy, and an insulator's band edges, were calculated once beforehand, and aren't among this design's timed runs.", "check_against_measurements": {"summary": "No measurement of wetting was found for these crystals, so the values are unchecked. On insulating oxides and halides, the same method's changes were 0.73 J/m² off, against 0.84 for predicting none.", "properties": {}}, "work_of_adhesion_J_per_m2": 0.94, "work_to_part_J_per_m2": 1.52, "work_to_part_before_sides_relax_J_per_m2": 1.73, "work_to_part_by_PET_MAD_J_per_m2": 1.26, "contact_angle_degrees": 0, "metal_surface_energy_J_per_m2": 0.47, "ceramic_surface_energy_mean_of_both_faces_J_per_m2": 2.4, "first_layer_above_highest_ceramic_atom_angstrom": 2.27, "first_layer_to_nearest_ceramic_atom": {"Tl–Co": {"least_angstrom": 2.63, "mean_angstrom": 2.84}, "Tl–Si": {"least_angstrom": 2.89, "mean_angstrom": 3.05}}, "in_the_top_angstrom_of_a_cell_of_the_bare_face": "2 Si and 2 Co", "area_angstrom2": 95.7, "film_principal_strains": [0.024, -0.0147], "angle_as_laid_between_film_shortest_in_plane_bond_and_face_shortest_repeat_degrees": 15.9, "k_mesh": [4, 2, 1], "crystals": ["CoSi is indexed in P213, with a = 4.376 Å, as DFT relaxed it. It started from the Crystallography Open Database's entry 1010036, which PET-MAD relaxed first."], "structure_relaxed_by_PET_MAD": {"cell_angstrom": [[4.376, 4.376, 0.0], [-8.751, 13.127, 0.0], [0.0, 0.0, 29.224]], "elements": ["Co", "Co", "Co", "Co", "Co", "Si", "Si", "Si", "Si", "Si", "Si", "Si", "Si", "Si", "Si", "Co", "Co", "Co", "Co", "Co", "Co", "Co", "Co", "Co", "Co", "Si", "Si", "Si", "Si", "Si", "Si", "Si", "Si", "Si", "Si", "Co", "Co", "Co", "Co", "Co", "Co", "Co", "Co", "Co", "Co", "Si", "Si", "Si", "Si", "Si", "Si", "Si", "Si", "Si", "Si", "Co", "Co", "Co", "Co", "Co", "Co", "Co", "Co", "Co", "Co", "Si", "Si", "Si", "Si", "Si", "Si", "Si", "Si", "Si", "Si", "Co", "Co", "Co", "Co", "Co", "Tl", "Tl", "Tl", "Tl", "Tl", "Tl", "Tl", "Tl", "Tl", "Tl", "Tl", "Tl", "Tl", "Tl", "Tl", "Tl", "Tl", "Tl", "Tl", "Tl", "Tl", "Tl", "Tl", "Tl", "Tl", "Tl", "Tl", "Tl", "Tl", "Tl", "Tl", "Tl", "Tl", "Tl", "Tl", "Tl"], "positions_angstrom": [[-0.494, 11.359, 5.547], [-4.87, 11.359, 5.547], [-4.87, 15.735, 5.547], [-0.494, 2.608, 5.547], [-0.494, 6.984, 5.547], [-2.69, 10.552, 5.5], [-2.69, 14.927, 5.5], [1.685, 1.8, 5.5], [1.685, 6.176, 5.5], [-2.69, 6.176, 5.5], [-0.43, 9.167, 6.126], [-4.805, 9.167, 6.126], [-4.805, 13.543, 6.126], [3.946, 4.792, 6.126], [-0.43, 4.792, 6.126], [-2.654, 12.703, 6.346], [-7.03, 12.703, 6.346], [1.721, 3.952, 6.346], [1.721, 8.328, 6.346], [-2.654, 8.328, 6.346], [-1.749, 10.467, 7.622], [-6.125, 10.467, 7.622], [-6.125, 14.842, 7.622], [2.627, 6.091, 7.622], [-1.749, 6.091, 7.622], [-3.975, 11.342, 7.635], [-3.975, 15.718, 7.635], [0.401, 2.591, 7.635], [0.401, 6.967, 7.635], [-3.975, 6.967, 7.635], [-1.778, 12.717, 8.458], [-6.154, 12.717, 8.458], [2.598, 3.966, 8.458], [-1.778, 3.966, 8.458], [-1.778, 8.342, 8.458], [-3.92, 9.207, 8.503], [-3.92, 13.583, 8.503], [0.456, 0.456, 8.503], [0.456, 4.831, 8.503], [0.456, 9.207, 8.503], [-0.46, 11.402, 9.769], [-4.837, 11.401, 9.77], [-4.835, 15.776, 9.768], [-0.461, 2.65, 9.767], [-0.462, 7.024, 9.769], [-2.604, 10.518, 9.837], [-6.983, 10.52, 9.833], [1.775, 1.765, 9.836], [1.769, 6.144, 9.83], [-2.605, 6.143, 9.834], [-0.399, 9.154, 10.658], [-4.766, 9.156, 10.66], [-4.771, 13.533, 10.668], [3.981, 4.778, 10.654], [-0.391, 4.782, 10.665], [-2.643, 12.647, 10.674], [-7.022, 12.645, 10.674], [1.732, 3.895, 10.671], [1.731, 8.271, 10.669], [-2.646, 8.269, 10.676], [-1.717, 10.488, 11.938], [-6.095, 10.49, 11.936], [-6.097, 14.869, 11.942], [2.655, 6.11, 11.93], [-1.721, 6.116, 11.941], [-3.964, 11.354, 12.122], [-3.952, 15.723, 12.149], [0.414, 2.601, 12.11], [0.418, 6.971, 12.132], [-3.95, 6.97, 12.14], [-1.686, 12.697, 12.784], [-6.095, 12.706, 12.804], [2.693, 3.954, 12.789], [-1.709, 3.939, 12.785], [-1.697, 8.33, 12.804], [-3.882, 9.179, 12.851], [-3.89, 13.542, 12.842], [-8.26, 13.559, 12.833], [0.484, 4.794, 12.852], [0.489, 9.166, 12.822], [-4.033, 17.14, 15.367], [-0.534, 18.237, 15.314], [-1.626, 14.785, 14.937], [-6.529, 19.443, 14.937], [-3.186, 20.357, 15.082], [-8.758, 22.114, 15.403], [-5.475, 23.221, 15.043], [-7.041, 28.6, 14.989], [-8.034, 25.359, 15.255], [-2.17, 17.72, 18.167], [-3.111, 14.321, 18.165], [0.248, 15.3, 18.09], [-4.646, 20.125, 18.101], [-5.638, 16.729, 18.158], [-6.984, 22.575, 18.17], [-3.642, 23.556, 18.129], [-9.481, 25.004, 18.167], [-6.08, 25.995, 18.156], [-3.555, 16.438, 20.966], [-0.152, 17.41, 20.966], [-1.124, 14.007, 20.966], [-5.986, 18.869, 20.966], [-2.583, 19.841, 20.966], [-8.417, 21.3, 20.966], [-5.014, 22.272, 20.966], [-6.472, 28.107, 20.966], [-7.445, 24.703, 20.966], [-2.097, 17.897, 23.724], [-3.069, 14.493, 23.724], [0.334, 15.466, 23.724], [-4.528, 20.328, 23.724], [-5.5, 16.924, 23.724], [-6.959, 22.758, 23.724], [-3.555, 23.731, 23.724], [-9.39, 25.19, 23.724], [-5.986, 26.162, 23.724]]}, "structure_relaxed_by_DFT": {"cell_angstrom": [[4.376, 4.376, 0.0], [-8.751, 13.127, 0.0], [0.0, 0.0, 29.224]], "elements": ["Co", "Co", "Co", "Co", "Co", "Si", "Si", "Si", "Si", "Si", "Si", "Si", "Si", "Si", "Si", "Co", "Co", "Co", "Co", "Co", "Co", "Co", "Co", "Co", "Co", "Si", "Si", "Si", "Si", "Si", "Si", "Si", "Si", "Si", "Si", "Co", "Co", "Co", "Co", "Co", "Co", "Co", "Co", "Co", "Co", "Si", "Si", "Si", "Si", "Si", "Si", "Si", "Si", "Si", "Si", "Co", "Co", "Co", "Co", "Co", "Co", "Co", "Co", "Co", "Co", "Si", "Si", "Si", "Si", "Si", "Si", "Si", "Si", "Si", "Si", "Co", "Co", "Co", "Co", "Co", "Tl", "Tl", "Tl", "Tl", "Tl", "Tl", "Tl", "Tl", "Tl", "Tl", "Tl", "Tl", "Tl", "Tl", "Tl", "Tl", "Tl", "Tl", "Tl", "Tl", "Tl", "Tl", "Tl", "Tl", "Tl", "Tl", "Tl", "Tl", "Tl", "Tl", "Tl", "Tl", "Tl", "Tl", "Tl", "Tl"], "positions_angstrom": [[-0.494, 11.359, 5.547], [-4.87, 11.359, 5.547], [-4.87, 15.735, 5.547], [-0.494, 2.608, 5.547], [-0.494, 6.984, 5.547], [-2.69, 10.552, 5.5], [-2.69, 14.927, 5.5], [1.685, 1.8, 5.5], [1.685, 6.176, 5.5], [-2.69, 6.176, 5.5], [-0.43, 9.167, 6.126], [-4.805, 9.167, 6.126], [-4.805, 13.543, 6.126], [3.946, 4.792, 6.126], [-0.43, 4.792, 6.126], [-2.654, 12.703, 6.346], [-7.03, 12.703, 6.346], [1.721, 3.952, 6.346], [1.721, 8.328, 6.346], [-2.654, 8.328, 6.346], [-1.749, 10.467, 7.622], [-6.125, 10.467, 7.622], [-6.125, 14.842, 7.622], [2.627, 6.091, 7.622], [-1.749, 6.091, 7.622], [-3.975, 11.342, 7.635], [-3.975, 15.718, 7.635], [0.401, 2.591, 7.635], [0.401, 6.967, 7.635], [-3.975, 6.967, 7.635], [-1.778, 12.717, 8.458], [-6.154, 12.717, 8.458], [2.598, 3.966, 8.458], [-1.778, 3.966, 8.458], [-1.778, 8.342, 8.458], [-3.92, 9.207, 8.503], [-3.92, 13.583, 8.503], [0.456, 0.456, 8.503], [0.456, 4.831, 8.503], [0.456, 9.207, 8.503], [-0.457, 11.398, 9.792], [-4.833, 11.396, 9.79], [-4.833, 15.774, 9.792], [-0.458, 2.644, 9.789], [-0.458, 7.021, 9.793], [-2.605, 10.52, 9.85], [-6.986, 10.524, 9.845], [1.771, 1.771, 9.848], [1.767, 6.146, 9.845], [-2.608, 6.149, 9.849], [-0.396, 9.153, 10.664], [-4.768, 9.156, 10.666], [-4.772, 13.531, 10.666], [3.982, 4.777, 10.661], [-0.394, 4.781, 10.67], [-2.635, 12.658, 10.682], [-7.015, 12.658, 10.679], [1.738, 3.906, 10.691], [1.74, 8.282, 10.676], [-2.639, 8.283, 10.691], [-1.708, 10.487, 11.957], [-6.098, 10.49, 11.955], [-6.086, 14.871, 11.956], [2.657, 6.106, 11.952], [-1.718, 6.117, 11.962], [-3.958, 11.344, 12.116], [-3.943, 15.717, 12.169], [0.422, 2.589, 12.12], [0.426, 6.964, 12.14], [-3.943, 6.965, 12.161], [-1.674, 12.692, 12.785], [-6.079, 12.702, 12.792], [2.715, 3.945, 12.799], [-1.694, 3.931, 12.78], [-1.685, 8.329, 12.809], [-3.868, 9.176, 12.855], [-3.873, 13.526, 12.833], [-8.242, 13.55, 12.834], [0.503, 4.782, 12.857], [0.51, 9.151, 12.825], [-3.936, 17.189, 15.386], [-0.512, 18.332, 15.263], [-1.585, 14.775, 14.906], [-6.497, 19.407, 14.916], [-3.209, 20.399, 15.082], [-8.719, 22.129, 15.409], [-5.457, 23.26, 14.974], [-7.024, 28.564, 14.957], [-8.031, 25.345, 15.256], [-2.088, 17.807, 18.116], [-3.034, 14.412, 18.126], [0.297, 15.407, 18.024], [-4.577, 20.228, 18.062], [-5.586, 16.839, 18.102], [-6.905, 22.65, 18.128], [-3.588, 23.664, 18.07], [-9.444, 25.083, 18.128], [-6.048, 26.084, 18.092], [-3.582, 16.391, 20.832], [-0.178, 17.363, 20.832], [-1.151, 13.96, 20.832], [-6.013, 18.822, 20.832], [-2.609, 19.794, 20.832], [-8.444, 21.253, 20.832], [-5.04, 22.225, 20.832], [-6.499, 28.059, 20.832], [-7.471, 24.656, 20.832], [-2.123, 17.85, 23.591], [-3.096, 14.446, 23.591], [0.308, 15.419, 23.591], [-4.554, 20.28, 23.591], [-5.526, 16.877, 23.591], [-6.985, 22.711, 23.591], [-3.582, 23.684, 23.591], [-9.416, 25.142, 23.591], [-6.013, 26.115, 23.591]]}, "work_of_adhesion_is_capped": "The calculated work to part is larger than the metal's own work of cohesion, so the work of adhesion is the latter. The work to part is the interface's, and a margin of under about 0.1 J/m² doesn't settle which would break first.", "run_times": ["search of a film's placings with PET-MAD (116 atoms): 64 s on 16 vCPUs (AMD EPYC).", "r²SCAN+rVV10 relaxation of a slab, 5 runs (36 to 116 atoms): 54 to 191 s each on 16 vCPUs (AMD EPYC, Intel Xeon)."]}